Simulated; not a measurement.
{"formula": "ZnTa2O6", "space_group": "P4_2/mnm", "property": "point defect", "of": {"defect": "Sm on Zn's site"}, "method": {"name": "r²SCAN supercell at one k-point, searched from several starting structures in PBEsol, corrected for its size, and set against HSE06's band edges, with the 4f electrons of Sm held in the core, as many as Sm³⁺ has", "program": "VASP 6.6.1, with our DFT code for the band edges and the permittivity, and pydefect 0.10.1 for the correction", "known_error": "This sort of defect wasn't checked systematically, but donors' levels deeper than 0.1 eV were 0.4 eV from measured ones on average, and anion vacancies' 0.6 eV; any level at which the 4f shell of Sm gains or loses an electron is missing, and so is any charge that needs one; formation energies were 0.5 eV off for Schottky and Frenkel pairs, nearly all in halides, and a like calculation of neutral oxygen vacancies was 0.8 eV off."}, "notes": ["Charges from +1 to −1 were calculated, in a supercell of 72 atoms whose images lie 9.5 Å apart. There, at one mean-value k-point, away from Γ, VASP relaxed eight defect structures with PBEsol, and then, with r²SCAN, the best at each charge that the defect held. A relaxation stops, often at its first step in the second functional, once it is predicted to gain under 4 meV more in the first or 8 meV in the second, and that gain is counted. One that runs out of steps may have up to 50 meV left. The size correction (after Kumagai and Oba) uses a static permittivity of 38 to 40 by axis.", "Only the nearest neighbours are listed, so longer bonds may be left out. In such a compound of Ta, HSE06's gap may be too wide as well as too narrow, and the levels' depths err with it. The edges' error also passes into the formation energies of charged states, and of those with a shallow or localised carrier.", "The remaining notes are on the crystal's structure and ground state.", "In a wide-gap oxide of Ti, V, Nb, Ta, Mo or W, the gap in r²SCAN is typically 0 to 15% below the measured edge of absorption, by our tests."], "caution": "Some of these results are doubtful; see the notes after them.", "values": {"host_band_gap_eV": 4.47, "stable_charges": [1], "further_charges_may_be_stable": true, "transition_levels": [], "formation_energy_with_fermi_level_at_valence_band_top_eV": {"+1": -1.59}, "formation_energy_with_fermi_level_in_mid_gap_eV": 0.65, "growth_for_these_energies": {"favours_the_defect": "most", "chemical_potentials_from_elements_at_0_K_eV": {"Sm": -5.4, "Zn": 0.0}, "in_equilibrium_with": ["elemental Zn", "solid SmTa₃O₉ (structure by analogy)"]}}, "structure": {"cell": {"a": 4.739, "c": 9.188}, "sites": [["Zn", "2a", 0, 0, 0], ["Ta", "4e", 0, 0, 0.332], ["O", "4f", 0.3109, 0.3109, 0], ["O", "8j", 0.2957, 0.2957, 0.323]], "relaxed_in": "r²SCAN", "starting_structure": "a calculated one from the Materials Cloud three-dimensional crystals database, as copied in the data set Massive Atomic Diversity"}, "ground_state": {"method": "r²SCAN", "program": "our DFT code", "energy_above_hull_meV_per_atom": 7, "magnetic_order": "none"}, "notes_on_the_results": {"notes": ["Aligned by the mean electrostatic potential, HSE06's valence-band top lies 0.72 eV below r²SCAN's, and its conduction-band bottom 0.33 eV above r²SCAN's, whose gap is 3.42 eV with the supercell's settings. These values leave out spin–orbit coupling, which narrows the ground state's gap by 0.02 eV. Unless it is said below, a deep level stays put while those edges move, so its depth changes by that edge's shift.", "It isn't known whether the defect can turn negative.", "At a charge of +1, it has 6 O at 2.21 to 2.27 Å, where Zn had 6 O at 2.08 to 2.13 Å. At a charge of 0 the defect has the localised electron. It is shared by two Ta, which close from 3.00 to 2.81 Å and hold 34% of its orbital each.", "The following capture's numbers are only for information, and aren't settled, since the energy of one of its two charges isn't. At a charge of 0 the defect can capture a hole from the valence-band top, which frees 3.93 eV. The atoms then move, by 2.7 amu^½ Å in mass-weighted distance, and give 1.14 eV to phonons, so the emission peaks at 2.79 eV. Of that relaxation, 0.39 eV is the correction for the cell's size, mostly for the ions' polarisation beyond it. The motion and its forces are only those within the cell. By the forces that set off that motion, the phonons' mean energy is 69 meV, and so the Huang–Rhys factor is 16. That makes the band 0.66 eV wide at half its height in the cold, and 0.71 eV at 300 K. The two states' parabolas cross 1.7 eV up, which is the classical barrier to capture without light. Any error in HSE06's gap passes into these energies.", "The 4f electrons of Sm are held in the core, so any band edge, level or trapping that they would bring is left out. At a charge of −1, r²SCAN's own state would be stable. It is left out, since this method can't put a further electron's energy on the same footing as the trapped first one's, so the defect may well turn negative.", "These further numbers aren't settled. A state at a charge of −1 isn't counted, since this method can't put a further, loosely held electron on the same footing as the trapped first one. If it is counted, then by r²SCAN's own states, at +1 and −1, without the trapped one, (+1/−1) lies 0.41 eV below the conduction-band bottom.", "An electron traps itself beside it by 0.54 eV, and in the perfect crystal by 0.41 eV, so the defect hardly binds it, and the energy and levels at a charge of 0 aren't counted.", "These numbers aren't settled, and are only for information. With the Fermi level at the valence-band top, the formation energy came out at 2.34 eV at a charge of 0. A localised carrier's energy is from an orbital of the distorted cell without it, and moves with its band edge from r²SCAN to HSE06. Counted from the valence-band top, the runs put the level (+1/0) at 3.93 eV.", "O₂ is taken as no richer than at 1000 K and 1 bar, and all else is at 0 K. With the Fermi level less than 1.59 eV above the valence-band top its energy is below zero, so it would form until it had pushed the Fermi level back.", "The remaining notes are on the crystal's structure and ground state.", "The crystal lies 7 meV per atom above another structure of this formula, a measured one (COD 2002311) in space group Pbcn."]}, "run_times": {"this_property": ["Our DFT code, r²SCAN single point (18 atoms, 75 k-points): 10 s on 4 vCPUs (AMD EPYC).", "Our DFT code, HSE06 single point with band energies (18 atoms, 32 k-points, bands at 1 k-point): 25 s on 16 vCPUs (AMD EPYC).", "Our DFT code, r²SCAN single point with band energies (18 atoms, 108 k-points, bands at 4 k-points): 9 s on 4 vCPUs (AMD EPYC).", "Our DFT code, r²SCAN DFPT Γ-point phonons, permittivity and Born charges with their ground state (18 atoms, 75 k-points, further k-points of its own for the field's response): 22 s on 16 vCPUs (AMD EPYC).", "pydefect, finite-size charge corrections, 14 runs: 2 to 4 s each on 4 vCPUs (AMD EPYC), summing to 40 s.", "Its runs, timed or not, include those on the perfect crystal, and any on an element, but not those behind its hull of competing phases."]}}